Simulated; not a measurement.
{"what": "Modifying a surface, as before an etch: O replaced by 2 Cl, on bare monoclinic WO₃(001)", "coverage": "2 exchanges in the cell, which is 1.8 per nm², or 1 for each (1×1) cell of the unreconstructed face", "series": "The coverage changes, through 1, 2, 3, 4 and 6 in the cell.", "method": "Plane-wave PAW DFT in our DFT code, with a smooth cutoff centred on 570 eV, a Γ-centred 2×2 mesh, a dipole correction, and Gaussian smearing of 0.02 eV, extrapolated to zero. Slabs and gases were relaxed in r²SCAN+rVV10. RPBE, rev-vdW-DF2 and HSE06 are single points on the r²SCAN+rVV10 structures and lattice, and of those only rev-vdW-DF2 has dispersion. The cell keeps the untreated lattice, so a modified layer can be strained. Energies have no zero-point, thermal or spin–orbit terms, and none is a barrier. Each slab's energy had a search for lower electronic states, spin-polarised ones included (a lighter one in HSE06). Each gas is the lowest of a few shapes, in each functional's own lowest spin, which needn't be the measured ground state.", "starting_surface": "W₃₂O₉₆, over 108.5 Å². The slab was cut from the bulk crystal, with 4 layers of octahedra, of which the lowest 2 are held. Half of the outer W keep their upright O. Its back is bare and relaxed. The crystal's relaxed lattice is up to 2.5% from the measured one (Acta Cryst. B 25, 1420), and the slab's W planes lie 3 to 4% further apart than in that relaxed crystal.", "search": "Basin hopping with short anneals, on the learned potentials PET-MAD-XS and PET-MAD-S (1.6), which have no spin, tried 5,778 structures, with the added atoms on the surface, in its bonds and beneath it. The lowest structures with other added elements were also tried here, first on a learned potential. The structure shown was missed by this coverage's own search, and made from the lowest with another element in the added one's place. The surface's own atoms could move, but none was added or lost beyond the exchange, which fixes only the net composition. A structure didn't count if a molecule had come off, if two like added atoms had bonded, if one lay among the held atoms, or if it stood over 6 Å above the starting top. DFT calculated 17 of them and relaxed 15, with PET-MAD-S choosing the optimiser's steps. The lowest in this cell needn't be the real surface's form, nor one that it can reach.", "known_errors": "This surface's values haven't been checked against measurements. On elemental metals, r²SCAN+rVV10 overbound 14 measured adatoms by a mean 12% of their bonds (0.41 eV), and RPBE erred by 5%. Against nine measured enthalpies of reactions among main-group gases, the bare electronic energies were off by a mean 2% (0.16 eV) in r²SCAN+rVV10, 8% in RPBE, 5% in rev-vdW-DF2 and 2% in HSE06. Against four of tungsten's fluorides, which also lack spin–orbit coupling, r²SCAN+rVV10 overbound by a mean 7% (0.9 eV). Removal energies haven't been checked against measurements, and aren't etch rates. They can jump by several eV between coverages, with how well the hole heals. Of about 1,600 whose remaining atoms another calculation also reached, a fifth were over 10% lower with the rest in its lowest known form. RPBE's removal energies can be far below the others'. In one test each on Si, TiN and HfO₂, relaxing the slabs in RPBE at its own volume raised them by 1, 5 and 19% (up to 0.65 eV), which closed under a fifth of that difference. A second search, twice as hard and from another seed, ended over 0.05 eV a cell above or below the first in 3 of 78 plain overlayers, and in 33 of 76 rebuilt layers. Those 33 differed by a median 3% of the mean reaction energy (0.04 eV), and four by over 10%. On the same structures and one k-point, VASP differed from our DFT code by a mean 0.7% in both 173 reaction energies (0.01 eV) and 100 removal energies (0.03 eV).", "lowest_structure_in_r²SCAN+rVV10": "The added atoms lie on the surface, and break none of its back bonds.", "reaction_energies_eV (negative is downhill)": [{"reaction": "O(surface) + 2 HCl(g) → 2 Cl(surface) + H₂O(g)", "mean_from_the_starting_surface": {"r²SCAN+rVV10": -0.64, "RPBE": 0.38, "rev-vdW-DF2": -0.49, "HSE06": -0.12}, "methods_on_its_sign": "they disagree, though the two with dispersion agree", "mean_from_1_to_2_in_the_cell": {"r²SCAN+rVV10": -0.85, "RPBE": 0.18, "rev-vdW-DF2": -0.7, "HSE06": -0.35}}, {"reaction": "O(surface) + Cl₂(g) → 2 Cl(surface) + 1/2 O₂(g)", "mean_from_the_starting_surface": {"r²SCAN+rVV10": -0.08, "RPBE": 0.93, "rev-vdW-DF2": 0.21, "HSE06": 0.54}, "methods_on_its_sign": "they disagree"}], "taking_off_an_atom": {"about": "The energy to take one atom of the surface into the gas, alone or with ligands from within 5 Å. PET-MAD-S ranked up to 12 unlike atoms that have enough within that reach, mostly with only their own and the nearest others, and DFT relaxed what the easiest of those left behind. That had no further search, so each value is an upper bound on its reaction's energy in this cell. A lone atom was taken from a modified site. Bonds and moves are net changes, since a like atom can drop into the hole. Only these products were tried.", "from_this_surface": [{"leaves_as": "WO₂Cl₂(g)", "its_unpaired_electrons_in_r²SCAN+rVV10": 0, "energy_eV": {"r²SCAN+rVV10": 3.62, "RPBE": 0.4, "rev-vdW-DF2": 3.05, "HSE06": 2.03}, "methods_on_the_sign": "they agree", "bonds_cut": {"W–O": 5, "W–Cl": 1}, "its_ligands": "It had 3 of its 4 ligands, and took 1 from other atoms.", "atoms_tried": 8, "largest_move_of_the_rest_Å": 1.87}]}, "the_modified_layer": {"about": "All in r²SCAN+rVV10, as means over each group. For the surface's own atoms, two numbers are the values before and after the modification. Bonds are judged by distance. A back bond joins two of the starting surface's atoms, other than H and terminal groups, and counts as broken once it's 25% longer or another atom has gone into it. ICOHP (more negative for a stronger covalent bond, and not a bond energy) and the bond order ICOBI come from our DFT code's own, still provisional projection, and compare only between bonds of the same elements. Bader's charges are left out where their basins are in doubt. Löwdin's depend on the projection, and show only trends.", "added_atoms": [{"atoms": "4 Cl, bonded to 1 W", "height_over_those_Å": 2.29, "Bader_charge_e": -0.48, "Löwdin_charge_e": -0.25, "Cl–W": {"length_Å": 2.312, "range_Å": [2.25, 2.37], "ICOHP_eV": -5.02, "ICOBI": 0.85}}], "lowest_and_highest_added_atom_over_the_starting_top_Å": [0.0, 0.24], "mean_distance_to_the_nearest_like_added_atom_Å": {"Cl": 3.67}, "the_surface's_atoms": [{"atoms": "4 W, bonded to 1 Cl of the added atoms", "rise_Å": -0.12, "Bader_charge_e": [3.12, 3.08], "change_of_Löwdin_charge_e": -0.12, "back_bonds_an_atom": {"before": 5.0, "kept": 5.0}, "kept_back_bonds": {"to": "O", "length_Å": [1.929, 1.915], "ICOHP_eV": [-6.62, -6.81], "ICOBI": [0.837, 0.875]}}], "broken_back_bonds_in_the_cell": 0}, "levels_eV": {"about": "The edges are the highest filled and lowest empty levels on the mesh, from the vacuum over the top face. The whole slab's are often states of its untreated back, so the upper half's take only levels with a third or more of their weight above about the starting slab's middle, and can jump by 1 eV or more as a level crosses that share. They are a thin slab's, which may be surface states, and aren't the bulk's ionisation energy or electron affinity.", "edges": {"r²SCAN+rVV10": {"before": {"whole_slab": [-8.25, -6.91], "upper_half": [-8.25, -6.83]}, "after": {"whole_slab": [-8.2, -7.29], "upper_half": [-8.2, -6.65]}}, "HSE06": {"before": {"whole_slab": [-9.0, -6.79], "upper_half": [-9.0, -6.71]}, "after": {"whole_slab": [-8.79, -7.19], "upper_half": [-8.79, -6.53]}}}, "rise_of_the_vacuum_level_over_the_held_atoms'_potential": {"r²SCAN+rVV10": 0.38, "RPBE": 0.39, "rev-vdW-DF2": 0.3, "HSE06": 0.39}}, "other_structures": {"others_that_r²SCAN+rVV10_relaxed_to_within_0.01_to_0.2_eV_a_cell": 4, "some_with_other_sites_or_bonds (which needn't be the next lowest)": [{"r²SCAN+rVV10_energy_above_this_one_eV_a_cell": 0.74, "added_atoms": "3 Cl bonded to 1 W; 1 Cl bonded to 2 W, with at least one of those over 0.6 Å above it. Broken bonds of the surface's own: 1."}]}, "structure": {"about": "Relaxed in r²SCAN+rVV10, in Cartesian Å, and without its 99 deepest atoms.", "cell": [[10.416, 0.0, 0.0], [-0.042, 10.416, 0.0], [0.0, 0.0, 35.0]], "added": ["Cl 6.53 8.63 18.08", "Cl 6.87 3.16 18.08", "Cl 9.52 1.13 17.86", "Cl 9.65 6.13 17.85"], "others": ["O 1.58 8.42 17.77", "O 1.36 3.47 17.73", "O 2.83 10.26 16.15", "W 1.79 8.70 16.12", "W 1.77 3.53 16.10", "O 3.23 2.36 16.06", "O 2.79 5.09 16.05", "O 5.32 4.63 15.96", "O 7.94 5.03 15.89", "W 6.96 8.75 15.87", "W 6.99 3.53 15.87", "O 7.89 10.27 15.86", "O 8.37 7.67 15.82", "O 0.18 9.75 15.79", "O 3.24 7.58 15.74", "O 8.37 2.44 15.55", "O 5.30 9.83 15.55", "W 9.68 0.86 15.51", "O 5.75 7.19 15.50", "W 9.65 6.09 15.48", "O 5.71 2.02 15.47", "O 0.21 4.56 15.46", "O 0.66 2.00 15.46", "O 0.64 7.23 15.42", "W 4.33 6.04 15.37", "W 4.28 0.90 15.36", "O 6.80 3.85 13.85"]}, "run_times": ["r²SCAN+rVV10 relaxation of the starting surface in our DFT code, with other functionals' single points (128 atoms): 674 s on 16 vCPUs (AMD EPYC).", "r²SCAN+rVV10 relaxations of a gas in our DFT code, with other functionals' single points, 5 runs (2 to 5 atoms): 93 to 800 s each on 8 vCPUs (AMD EPYC, Intel Xeon).", "relaxations with the treatment undone, on the learned potential PET-MAD-S (1.6): 135 s on 16 vCPUs (AMD EPYC 9755).", "HSE06 single points in our DFT code, from r²SCAN+rVV10's states, 2 runs (128 to 130 atoms): 51 to 88 s each on one H100.", "basin hopping on the learned potentials PET-MAD-XS and PET-MAD-S (1.6), 2 runs (130 atoms): 1,724 to 1,856 s each on 16 vCPUs (AMD EPYC).", "r²SCAN+rVV10 relaxations of a coverage's candidates in our DFT code, with other functionals' single points, 2 runs (130 atoms): 2,540 to 6,232 s each on 16 vCPUs (Intel Xeon, Intel Xeon 6975P-C).", "relaxations with a learned potential, and not DFT, 2 runs (130 atoms): 2 s each on one shared H100.", "r²SCAN+rVV10 relaxations of the surfaces that products leave behind, in our DFT code, with other functionals' single points (125 atoms): 1,527 s on 16 vCPUs (Intel Xeon 6975P-C)."]}